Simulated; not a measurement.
{"formula": "SrCa3Br8", "space_group": "R-3m", "property": "electric field gradients and quadrupole couplings", "method": {"name": "r²SCAN+rVV10", "program": "dft", "known_error": "In our tests on 74 crystals, 83 quadrupole couplings of various elements lay typically 10% from the measured ones, and within 25% four times in five, though small ones can be far off."}, "notes": ["The gradients are for atoms at rest. Vzz is the tensor's principal value of largest size. A coupling is the size of eQVzz/h, for the isotope's tabulated quadrupole moment Q (Stone, IAEA, INDC(NDS)-0833, 2021). A site's number counts its element's sites in the structure's order.", "The remaining notes are on the crystal's structure and ground state.", "The gap of a halide in r²SCAN+rVV10 is typically 25 to 35% too narrow, by our tests."], "structure": {"cell": {"a": 8.642, "c": 18.519}, "sites": [["Sr", "3a", 0, 0, 0], ["Ca", "9e", 0.5, 0, 0], ["Br", "6c", 0, 0, 0.2502], ["Br", "18h", 0.1599, 0.8401, 0.583]], "relaxed_in": "r²SCAN+rVV10", "starting_structure": "a calculated one from the Alexandria database"}, "values": {"sites": {"Sr": {"Vzz_1e21_V_per_m2": 2.87, "asymmetry": 0.0, "isotope": "87Sr", "quadrupole_coupling_size_MHz": 21.1, "highest_NQR_line_MHz": 3.52}, "Ca": {"Vzz_1e21_V_per_m2": 1.05, "asymmetry": 0.27, "isotope": "43Ca", "quadrupole_coupling_size_MHz": 1.03, "highest_NQR_line_MHz": 0.22}, "Br1": {"Vzz_1e21_V_per_m2": -3.84, "asymmetry": 0.0, "Vzz_axis": "along c", "isotope": "79Br", "quadrupole_coupling_size_MHz": 28.7, "highest_NQR_line_MHz": 14.3}, "Br2": {"Vzz_1e21_V_per_m2": 3.13, "asymmetry": 0.7, "Vzz_axis": "at right angles to c", "isotope": "79Br", "quadrupole_coupling_size_MHz": 23.4, "highest_NQR_line_MHz": 12.6}}}, "ground_state": {"method": "r²SCAN+rVV10", "program": "dft", "energy_above_hull_meV_per_atom": 20, "magnetic_order": "none"}, "notes_on_the_results": {"notes": ["By Löwdin's projections, Br1's p orbital along the axis of Vzz holds 1.85 electrons, and the two across it 1.83 each on average; Br2's p orbital along the axis of Vzz holds 1.81 electrons, and the two across it 1.83 each on average. These counts move charge from anions to cations, so they compare only between sites with like neighbours, and to about 0.03 electron. In our tests an imbalance of under 0.2 electron followed the gradient poorly."]}, "run_times": {"this_property": ["r²SCAN+rVV10 single point with electric field gradients (12 atoms, 98 k-points): 25 s on 4 vCPUs (Intel Xeon).", "r²SCAN+rVV10 single point (12 atoms, 98 k-points): 37 s on 4 vCPUs (Intel Xeon).", "Together these used 4.1 vCPU-minutes."]}}